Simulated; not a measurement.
{"formula": "K4SmNp3O12", "space_group": "P-1", "property": "relaxed structure and formation energy", "method": {"name": "r²SCAN+U (U = 1 eV on Np)", "program": "our DFT code", "known_error": "On 18 oxides and halides of Np and Pu in our tests, each left out of the fit of its elements' energies, it missed measured formation enthalpies by 0.04 eV per atom on average, but, partly against estimated enthalpies, it put some halides 0.05 to 0.27 too low."}, "notes": ["A learned potential took the relaxation's first steps, and DFT finished it. No distortion of lower symmetry was looked for, except any that an order of spins or orbitals brings, so the crystal may be unstable against one.", "The values with spin–orbit coupling rest on a further run, with no atom moved and the spins started along c. All the others leave it out.", "The hull is built from a list of measured and predicted phases of these elements, in the same method. Most of those were relaxed by a learned potential and then loosely by DFT, which in a few left the potential's cell as it was.", "The energies of the metals with a U, and of O₂, F₂ and Cl₂, each have a shift that is fitted to measured formation enthalpies.", "A label such as K1 counts that element's sites, in the structure's order.", "The crystal's structure is within 0.1 Å of space group C2/m.", "The formation energy is relative to bcc K, rhombohedral Sm, Np's fitted energy and O₂'s fitted energy.", "Our list of phases has no other structure of this formula, so none was compared.", "Sm is calculated as trivalent, with its 4f electrons held in the core, so their moment and levels are left out. Its PAW file is pslibrary's, regenerated with an added f projector that was set by agreement with VASP.", "Holding 4f in the core leaves false steps in formation energy from one lanthanide to the next. In our tests against measurement, and relative to La₂O₃, the sesquioxides in plain r²SCAN are bound too weakly by 0.4 eV for each Pr, 0.25 for Nd and 0.1 for Sm, and too strongly by up to 0.1 for Tb to Er and 0.2 for Tm. Gd's and Lu's, with 4f in the valence, are 0.15 and 0.2 too weak on that scale. The steps are smaller in alloys. The energy above the hull mostly cancels these steps. A frozen 4f shell overstates the lanthanides' contraction. In our r²SCAN tests against measured cells, insulators' volumes were typically 2% too large with Pr or Nd and 1 to 2% too small with Dy to Tm, against 0.5% too large with Y, La or Lu. Sm's empty 4f level may really lie below the conduction band, and narrow the gap.", "The moments on neptunium are the spins alone, without the orbital moment, which opposes the spin and is usually as large or larger. The real moments on neptunium, and their order, may be quite different, or they may vanish.", "Neptunium has no stable isotope, so this crystal is radioactive.", "The formation energy isn't corrected for spin–orbit coupling.", "In our tests on NpO₂ and PuO₂, the gap in r²SCAN+U was 0.9 to 1.4 eV too narrow (against the measured gaps in McCleskey et al., J. Appl. Phys. 113, 013515, 2013).", "Its values with spin–orbit coupling are our DFT code's without it, plus the changes that VASP finds in r²SCAN+U, since our DFT code can't add it with our PAW files that hold 4f electrons in the core.", "r²SCAN+U can choose the wrong magnetic order, or give one to a crystal that really has none.", "With a U, an order of the f orbitals can distort a crystal far more than it really does."], "caution": "Some of these results are doubtful; see the notes after them.", "structure": {"cell": {"a": 7.431, "b": 7.439, "c": 7.442, "alpha": 109.66, "beta": 109.33, "gamma": 109.31}, "sites": [["K", "1a", 0, 0, 0], ["K", "1e", 0.5, 0.5, 0], ["K", "1f", 0.5, 0, 0.5], ["K", "1g", 0, 0.5, 0.5], ["Sm", "1b", 0, 0, 0.5], ["Np", "1c", 0, 0.5, 0], ["Np", "1d", 0.5, 0, 0], ["Np", "1h", 0.5, 0.5, 0.5], ["O", "2i", 0.0036, 0.7251, 0.2382], ["O", "2i", 0.26, 0.4936, 0.2532], ["O", "2i", 0.2607, 0.7673, 0.0071], ["O", "2i", 0.2676, 0.007, 0.7747], ["O", "2i", 0.2678, 0.2623, 0.4946], ["O", "2i", 0.4863, 0.7434, 0.7428]], "relaxed_in": "r²SCAN+U (U = 1 eV on Np)", "before_relaxation": {"source": "a calculated one from the Alexandria database", "space_group": "Im-3m", "cell": {"a": 8.645}, "sites": [["K", "8c", 0.25, 0.25, 0.25], ["Sm", "2a", 0, 0, 0], ["Np", "6b", 0, 0.5, 0.5], ["O", "12d", 0.25, 0, 0.5], ["O", "12e", 0.2685, 0, 0]]}}, "values": {"formation_energy_eV_per_atom": -2.936, "energy_above_hull_meV_per_atom": 5, "band_gap_eV": 1.62, "density_g_per_cm3": 6.33, "volume_Å3_per_atom": 15.86, "magnetic_order_without_4f_moments": "ferrimagnetic", "kind_of_order_is_decided_in_this_method": false, "net_moment_without_4f_moments_μB_per_formula_unit": 2.0, "band_gap_with_spin_orbit_eV": 1.7, "dimensions_of_bonding": 3, "is_polar": false, "nearest_neighbours_Å": {"Np–O": 1.97, "Sm–O": 2.3, "K–O": 2.96}, "neighbours": {"K1, K2, K3 and K4": "12 O at 2.96 to 3.13 Å [KO₁₂ cuboctahedron]", "Sm": "6 O (4 at 2.30 and 2 at 2.32 Å) [SmO₆ octahedron]", "Np1": "6 O (2 at 1.97 and 4 at 2.24 Å, the nearest two 180° apart) [NpO₆ octahedron, uneven bonds]", "Np2 and Np3": "6 O at 2.00 to 2.15 Å [NpO₆ octahedron]", "O1, O4 and O5": "1 Np at 1.97 to 2.00 Å, 1 Sm at 2.30 to 2.32 Å and 4 K at 2.97 to 3.13 Å", "O2, O3 and O6": "2 Np at 2.06 to 2.24 Å (176 to 177° apart) and 4 K at 2.96 to 3.12 Å"}, "shortest_distances_of_other_pairs_Å": {"K–Sm": 3.72, "K–Np": 3.72}, "lowest_mixture_of_other_formulas": [{"formula": "K2NpO4", "space_group": "I4/mmm", "share_of_atoms": 0.6, "formation_energy_eV_per_atom": -2.67, "structure_is_from": "the Materials Project"}, {"formula": "K2Np2O7", "space_group": "Imma", "share_of_atoms": 0.157, "formation_energy_eV_per_atom": -2.816, "structure_is_from": "Alexandria"}, {"formula": "Sm6NpO12", "space_group": "R-3", "share_of_atoms": 0.136, "formation_energy_eV_per_atom": -3.739, "structure_is_from": "Alexandria"}, {"formula": "SmNp4O10", "space_group": "P1", "share_of_atoms": 0.107, "formation_energy_eV_per_atom": -3.63, "structure_is_by_analogy": true}], "energy_above_that_mixture_meV_per_atom": 5}, "notes_on_the_results": {"notes": ["The crystal's relaxation began in space group Im-3m with 20 atoms in the primitive cell, and didn't keep that symmetry.", "Through its 6 O, Sm shares corners with 6 Np. Through its 6 O, each Np shares corners with 2 Sm and 4 Np (Np–O–Np 176 to 177°). That count leaves out K.", "The magnetic order is undecided, since the lowest states are too close to rank with confidence.", "The gap depends on the order: in r²SCAN+U and on the same k-points, another state, with opposed spins and no net moment, has a gap that is 0.06 eV wider.", "Occupations of the f shells' natural orbitals, out of 1 for each spin, with U = 1 eV on Np: Np1, majority 0.99, 0.98, 0.43, 0.19 × 2, 0.09, 0.08 and minority 0.29, 0.15, 0.14, 0.08 × 2, 0.04, 0.00; Np3, majority 1.00, 0.42, 0.36, 0.30, 0.16, 0.14, 0.12 and minority 0.32, 0.26, 0.20, 0.14, 0.13, 0.11, 0.00; Np2, majority 1.00, 0.42, 0.36, 0.30, 0.15, 0.14, 0.12 and minority 0.32, 0.26, 0.21, 0.15, 0.13, 0.12, 0.00. These 5f orbitals are found without spin–orbit coupling, which would mix them, so the real states are combinations of them.", "The electrons with a U may settle in several states, and this is the lowest that a search found in this cell. The orbitals with a U have less symmetry than the starting structure, and the atoms were free to follow.", "Whether the band gap is direct is left open, since the calculated cell is nearly 4 copies of a smaller one, whose bands it folds together.", "In VASP's r²SCAN+U, the gap with spin–orbit coupling is 1.29 eV, against 1.21 eV without it. VASP's runs for spin–orbit coupling didn't start from its filling of the orbitals, and with a U they may have ended in others."]}, "run_times": {"relaxation_and_ground_state": ["The learned potential PET-OMat, first guess at the structure, which DFT may not use (20 atoms): 10 s on 4 vCPUs (AMD EPYC).", "Our DFT code, r²SCAN+U single point, 13 runs (20 atoms): from 13 s (3×3×3 k-mesh, light settings) to 2.3 min (3×3×3 k-mesh, spin-polarised) on 4 vCPUs (AMD EPYC), summing to 7.2 min.", "Our DFT code, r²SCAN+U single point, 12 runs (spin-polarised): from 9 s (20 atoms, 3×3×3 k-mesh, light settings) to 45 s (40 atoms, 18 k-points, light settings) on 16 vCPUs (AMD EPYC), summing to 4.9 min.", "Our DFT code, r²SCAN+U search for the lowest filling of the orbitals, 3 runs (20 atoms, spin-polarised, light settings): from 97 s (8 k-points) to 5.1 min (2×2×2 k-mesh) on 4 vCPUs (AMD EPYC), summing to 10 min.", "Our DFT code, r²SCAN+U relaxation, 7 runs (spin-polarised): from 42 s (20 atoms, 108 k-points, 2 steps) to 19 min (20 atoms, 144 k-points, 12 steps) on 16 vCPUs (AMD EPYC), summing to 40 min.", "Our DFT code, r²SCAN+U single point with band energies, 2 runs (20 atoms, 144 k-points, spin-polarised): 41 s (bands at 25 k-points) and 60 s (bands at 129 k-points) on 16 vCPUs (AMD EPYC)."]}}